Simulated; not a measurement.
{"film": "NiAl", "face": "NiAl(110)", "precursor": "Ni(tmeda)Cl2", "co_reactants": ["Al(CH3)3"], "abbreviations": {"tmeda": "tetramethylethylenediamine, C6H16N2"}, "about": "A calculated cycle of thermal atomic layer deposition (ALD), in growth on one face of the film itself, so it says nothing of nucleation on another material. Its values are calculated, and use a measurement only where they say so. The precursor and the process may never have been tried, and volatility wasn't calculated. * marks an adsorbed species, (g) a gas and (s) a solid. Formulas show which atoms are joined, and no multiple bonds.", "caveat": "In rev-vdW-DF2's tests of this slab with Cl, CO and an adatom, a finer k-mesh than the energies' moved an energy of adsorption by up to 0.02 eV (1.2%), a wider cell (where the site was the same) by 0.01 eV (1.1%), and more held layers by 0.04 eV (2.9%), where the percentages are of those energies' mean size.", "series": ["Thermal ALD on NiAl(110) with Al(CH3)3, in which the metal's precursor changes", "Thermal ALD on NiAl(110) from Ni(tmeda)Cl2, in which the co-reactant changes", "Thermal ALD from Ni(tmeda)Cl2 and Al(CH3)3, in which the film or its face changes"], "conditions": "Ni(tmeda)Cl2 at 10 Pa for 2 s, then Al(CH3)3 at 100 Pa for 10 s, each followed by 5 s in vacuum. Single Al(CH3)3 units are in equilibrium with larger molecules, which are taken to land as such units with no barrier.", "method": {"slab": "The slab was cut from the crystal at rev-vdW-DF2's lattice (a = 2.881 Å), and is 6.2 Å thick, with its lowest 50% of atoms held and Al and Ni outermost. In rev-vdW-DF2 it had the lowest surface energy of 8 endings of 5 low-index faces that aren't polar, each in its smallest cell, at chemical potentials midway between those of the film's equilibria with its two neighbouring solids.", "dft": "Plane-wave PAW DFT in our DFT code. Each adsorbed fragment and each step was calculated alone on a slab about 11 to 14 Å wide. Learned potentials proposed poses and paths, and rev-vdW-DF2 gave the structures and the adsorbates' harmonic vibrations. r²SCAN+rVV10, optB88-vdW and RPBE are single points on those. optB88-vdW is close kin to rev-vdW-DF2, so their agreement shows little. RPBE has no dispersion, and can leave a molecule unbound on those structures, which acts as a false barrier to its landing, so its kinetics means little for bulky precursors.", "network": "The steps were listed by rule: the loss of each ligand, the scissions of small fragments, chosen transfers of H and of ligands, and the ways to volatile products. A step outside that list may be faster. A metal complex or silane that any of our cycles doses is taken only in the pose in which it lands, even where a step makes it on the face. Some have a form that is lower by 0.2 to about 2 eV, so such a step can be far too slow. A larger ligand breaks down only by the one or two routes that a rough search with the learned potential PET-MAD found easiest, and takes H in one order. That choice matters: for one Ru precursor, adding other cycles' carbon fragments cut the growth 7 to 600 times, and the precursor's own deposition thousands of times. The co-reactant by itself runs on all this cycle's steps, which depend on the precursor's ligands, so its own deposit, and whether growth counts as self-limited, can differ greatly between cycles on one face.", "rates": "Harmonic transition-state theory, on the adsorbates' own modes less a saddle's lowest, with those under 50 cm⁻¹ raised to that, and ideal gases with their full entropy. There's no tunnelling, and equivalent paths count once. Diffusion and a molecule's landing in its adsorbed state are assumed to have no barrier. An atom joins or leaves a solid, with no barrier, as a bare adatom. On a flat face a lone one usually lies well above the solid, so the last ligand may leave more easily at a real step or island. A metal atom can also do so with one of the face's O, as at a kink, and in a further run with one halogen. Either can give etching, which may or may not be real. Where DFT's layers of a compound film's own elements, or of Al or Zn, gather into islands, atoms also pass straight between those and the solids, which can speed etching as well as growth, though a step's values are a lone adatom's. Other atoms first have to leave theirs.", "simulation": "Our own mean-field rate equations, with 15 sites a nm² and nothing fitted to measurements, ran from the clean face for up to 100 cycles. Residues can go on building up for thousands, so even a growth that isn't marked as still changing may later fall, or stop. By-products never return, one with a metal, Si or B but no C or H leaves no faster than its vapour pressure in that functional allows (where it isn't also a reactant, and the calculated solids and 100 Pa of O2 can make it up; RPBE's is often many powers of ten above the others', and can give false etching), and the face keeps its structure. In a cycle, residues stay on top and block the face, and a solid that their chemical potentials favour is only noted. The precursor was also run by itself, on the steps that all its cycles on this face share, and once more with its metal's carbides, nitrides, oxides and phosphides free to grow and one atomic layer of the film within reach. Any carbon of its own can also become graphite, with no barrier, in a third such run, and in no other. In those three its own O, and its N except on a nitride, are crowded as its other fragments are. No other solid has a surface of its own, so the model can miss the growth of an oxide that ends a real window. The cycles ended sooner only where they repeated exactly, or were very slow to integrate. Any others are marked as still changing if their deposit varied by over 5% plus 0.005 atoms a nm² in the last 30, unless they swing. A swing's mean can depend on the time steps. The metal and each calculated compound of the film's two elements can grow, with no barrier to nucleation or to mixing, though a bare metal atom reaches a compound only through its pure solid, and one atomic layer of the earlier film can react in each cycle, or in the whole of a reactant's run by itself. Many windows rest on that depth. Bare foreign adatoms that are under 1e-20 a site name no solid, unless the face also holds islands of them, or bare carbon chains.", "crowding": "A fragment's binding weakens as in DFT's layers of it, or of one with the same two or more atoms other than H, and steeply beyond the densest, which a small cell can make too sharp for a large ligand. Any other, and NH3, is raised by the layer's spreading pressure times its van der Waals footprint, and if it's volatile by at most its binding. Any attraction in DFT's layers is left out, unless single atoms gather into islands. A gas with a calculated vapour pressure counts as volatile above 1e-4 Pa, a sharp switch that can itself start or stop the growth. Only this cycle's own layers lend their curves, so another cycle on this face may crowd the same fragment differently. A molecule that may lie on top of the layer takes almost no room, so one that evaporates slowly can pile up past a layer. A metal complex's saddle is raised as its reactants are, and any other by the mean of its two sides. There are no hydrogen bonds between unlike species, so NH3 and H2O are hindered too much. In 5678 of our rev-vdW-DF2 calculations of a fragment or a saddle in a layer of another, made after this rule was chosen, the mean rise was 0.52 eV, and 0.80 eV by this rule, whose mean error was 0.50 eV (77% of the rises' mean size). 40% of those layers were of O, CO, Cl or F, and 75% on pure metals. A full layer can jam, since a step's products need their whole size in it, which can give a false lack of growth. Growth can be very sensitive to those sizes: making one residue 7% smaller cut one cycle's a hundredfold, and giving fragments that differ only in H their own sizes, in place of one, moved some onsets by over 200 K, in several functionals alike. The model also assumes that H crowds only H, that bare metal atoms crowd only each other, that a co-reactant's own O, N, halogen, Si, B, Al or Zn species crowd only each other (but for O beside a halide or oxide precursor), and that all the rest crowd each other. In DFT's layers those groups do crowd each other. The assumption stands in for a real layer's defects and for reactions on top of it, so the groups' amounts can add up to more than a real face holds. One further run has a single group. Where a layer was calculated in two cells, and its lone fragment binds more strongly in the wider one than in the narrower, that gain is left out, as is any smaller repulsion."}, "checks_against_measurements": ["This model missed our pass mark against published processes (70% of each outcome right, and temperatures within 50 K, better than guessing their median and 75% in order). So did an earlier version, whose cases guided its changes. It ran at its own doses, on flat faces, and is fitted to no case, but wasn't built blind to any. Growth counted, self-limited or not, at any temperature that the paper tried, unless one foreign solid stayed favoured. The figures are rev-vdW-DF2's. Its new cases are too few for a pass. Of 6 processes that grew the metal, it grew it in 3, but all of those are just old cases with one more dose. In 6 that grew an oxide or a nitride, it grew no metal, but nothing else either. For 7 precursors, its temperatures of decomposition were a mean 219 K from the published ones (42% of the absolute temperature; +162 K with its sign), or 120 K (23%; +40 K) if their carbon can become graphite, against 85 K for guessing their median. Many of the published ones are only upper bounds, and one is disputed. On the old cases, which are no test of the changes, it grew the metal in 19 of the 24 that did (RPBE in 4, and rev-vdW-DF2 in 2 if every adsorbate crowds every other), and wrongly in 3 of the 11 that didn't. It was off by 78 K (16%; +58 K) in 18 lowest reported temperatures of growth, against 47 K for guessing, and by 267 K (50%; +255 K) in 8 of decomposition, or 126 K (24%; +37 K) with graphite, against 86 K. Temperatures outside 50 to 650 °C count as those ends, and without graphite 9 of the 15 precursors didn't decompose below 650 °C. Most of the processes that grew the metal burn the ligands of Ru, Rh or Ir, and none confirms the model's growth from a chloride, or of a silicide or an aluminide.", "Against the tabulated enthalpies of 26 whole reactions of 12 precursors (halides, carbonyls and RuO₄), for each molecule of precursor, the mean absolute error was 1.57 eV (47% of the mean size) in rev-vdW-DF2, 1.59 (47%) in r²SCAN+rVV10, 1.94 (57%) in optB88-vdW and 1.76 (52%) in RPBE. Every one was too far uphill in every method, so the methods' spread doesn't show this error. VASP repeated three of them in all but RPBE, and was a further 0.05 to 0.36 eV uphill (2% to 13% of the error). In rev-vdW-DF2, 93 differences between them of over 0.3 eV (5.1 on average) were 15% off, and 95% had the right sign. So rev-vdW-DF2 missed our pass mark (0.5 eV and 15%). For 3 that burn two precursors' ligands, the mean absolute error was 5.53 eV (8.9% of the mean size) in rev-vdW-DF2, 4.46 (7.1%) in r²SCAN+rVV10, 5.67 (9.1%) in optB88-vdW and 4.88 (7.8%) in RPBE. So rev-vdW-DF2 missed our pass mark (the same).", "Against 15 barriers of small molecules on Ru, Rh, Ir and NiAl, derived from measurements (three are those of functionals that match molecular beams, one of them RPBE), the mean absolute error was 0.41 eV (46% of the mean size) in rev-vdW-DF2, 0.50 (55%) in r²SCAN+rVV10, 0.35 (39%) in optB88-vdW and 0.16 (18%) in RPBE. On average rev-vdW-DF2 put the 7 from the gas 0.56 eV (77%) too low, the 5 splittings on the surface 0.29 eV (31%) too low and the 3 recombinations 0.28 eV (22%) too high. In rev-vdW-DF2, 29 differences between them of over 0.2 eV (0.87 on average) were 58% off, and 86% had the right sign. So rev-vdW-DF2 missed our pass mark (0.2 eV and 25%, with differences under 50% off and 85% right in sign). RPBE met it. Trends between faces are barely tested. No measured case had a halogen, a precursor or a large ligand, or was on Mo or a silicide.", "Against 9 binding energies of H, O and small molecules on Ru, Rh and Ir, derived from measurements, the mean absolute error was 0.33 eV (29% of the mean size) in rev-vdW-DF2, 0.49 (43%) in r²SCAN+rVV10, 0.33 (29%) in optB88-vdW and 0.29 (25%) in RPBE. In rev-vdW-DF2, all of them were too strong. RPBE's error is mostly that of NH₃ and two alkanes, which it binds too weakly or not at all. In rev-vdW-DF2, 7 differences between them of over 0.2 eV (0.61 on average) were 25% off, and 100% had the right sign. So rev-vdW-DF2 missed our pass mark (0.2 eV and 25%, with differences under 50% off and 85% right in sign). Trends between faces are barely tested. No measured case had a halogen, a precursor or a large ligand, or was on Mo or a compound."], "this_network": {"fragments": 98, "steps": {"with a saddle": 136, "with no saddle on their lowest proposed path": 2, "with an estimated top": 6, "dropped, since a fragment of theirs falls apart by itself": 1, "left out for want of a value": 1}, "layers": 17, "left_out": ["Ni(tmeda)Cl2* + H* → Ni(tmeda)Cl* + HCl*"]}, "how_steps_are_given": "Each functional's list is the reaction energy and the barrier (electronic, in eV), and log10 of the rate constant per second at 200, 300 and 400 °C. All are for the bare face, and count from reactants that lie apart, so crowding changes them. A rate is the constant times each reactant's coverage, and a landing's is for one site at its dose's pressure. The bonds and the prefactor are rev-vdW-DF2's, and the prefactor goes with the electronic barrier at 300 °C. The lists of fastest steps rank only scissions, chosen transfers and desorption, and not additions or most other reverse steps, which may be faster.", "cycle": {"simulation": "rev-vdW-DF2's at 50 °C", "outcome": "self-limited growth, off the film's composition, with solid C favoured", "its last cycle's balance for each Ni atom, to two figures, without traces but with side reactions, which an endless supply of gas can make huge": "Ni(tmeda)Cl2(g) + 0.71 [Al(CH3)3]2(g) + 0.57 Al(CH3)3(g) → Ni(s) + 2 Al(CH3)2Cl(g) + 0.96 tmeda(g) + 0.83 C2H2(g) + 1.4 H2(g) + 0.42 CH4(g)", "route": "One closed route along that cycle's net flows, for one unit of Ni. Others run beside it, so its net reaction needn't be the balance.", "net": {"reaction": "Ni(tmeda)Cl2(g) + [Al(CH3)3]2(g) → Ni(s) + 2 Al(CH3)2Cl(g) + tmeda(g) + C2H2(g) + 2 H2(g)", "electronic energy, and free energy at 200, 300 and 400 °C with each gas at 1 bar, in eV": {"rev-vdW-DF2": [2.31, -1.23, -1.84, -2.46], "r²SCAN+rVV10": [3.53, 0.0, -0.62, -1.24], "optB88-vdW": [2.38, -1.15, -1.77, -2.39], "RPBE": [1.6, -1.93, -2.55, -3.17]}, "agreement": "The functionals agree on the sign at 300 °C, where they differ by up to 1.93 eV, or 114% of its mean size.", "by_other_methods": {"about": "Enthalpy at 298 K, partly from measurement. The gases and the solid's free atoms are in each method, in Gaussians, with rev-vdW-DF2's vibrations. The atoms condense by their elements' measured enthalpies of sublimation (CRC Handbook, 2000), and a compound forms from its elements in rev-vdW-DF2. It has no spin–orbit coupling, whose lowering of a heavy atom would put deposition further downhill. No rate or simulation uses it. Against the tabulated enthalpies of 12 reductions of gaseous halides and oxides by H₂, the mean absolute error was 0.46 eV (20% of the mean size) in ωB97M-V, 0.55 (23%) in ωB97M(2) and 0.35 (15%) in CCSD(T). So ωB97M-V missed our pass mark (0.5 eV and 15%). On the 26 reactions by which the slabs' methods were checked, the mean absolute error was 0.72 eV (21% of the mean size) in ωB97M-V, 0.85 (25%) in ωB97M(2) and 0.32 (9.4%) in CCSD(T). On the 3 that burn ligands, the mean absolute error was 1.68 eV (2.7% of the mean size) in ωB97M-V, 1.68 (2.7%) in ωB97M(2) and 0.32 (2.1%) in CCSD(T) (on the 1 that gave a value). No scored case had Rh or Ir. The double hybrid ωB97M(2) can break down on Ni and Co complexes: it gives 4.0 eV for Ni(CO)4 → Ni + 4 CO, over twice CCSD(T)'s 1.9. No scored case had Co.", "enthalpy_at_25_°C_eV": {"CCSD(T)": 2.73, "ωB97M-V": 2.59, "ωB97M(2)": 2.78}}}, "doses": [{"dose": "Ni(tmeda)Cl2", "sum": "Ni(tmeda)Cl2(g) + 2 Al(CH3)* + C2H2* → Ni(s) + 2 Al(CH3)Cl* + tmeda(g) + C2H2(g)", "steps": [{"step": "Ni(tmeda)Cl2(g) → Ni(tmeda)Cl2*", "rev-vdW-DF2": [-1.61, 0.0, 3.7, 3.7, 3.6], "r²SCAN+rVV10": [-1.44, 0.0, 3.7, 3.7, 3.6], "optB88-vdW": [-1.77, 0.0, 3.7, 3.7, 3.6], "RPBE": [-0.08, 0.0, 0.3, 0.3, 0.4]}, {"step": "Ni(tmeda)Cl2* → Ni(tmeda)Cl* + Cl*", "note": "In DFT further bonds parted beyond its top.", "rev-vdW-DF2": [-0.97, 10.5, 10.9, 11.2], "r²SCAN+rVV10": [-0.7, 0.26, 10.1, 10.6, 10.9], "optB88-vdW": [-0.89, 0.25, 10.2, 10.7, 11.0], "RPBE": [-0.56, 0.37, 8.9, 9.6, 10.1], "bonds_at_the_saddle": "Ni–Cl 2.87 Å", "log10_prefactor": 12.9}, {"step": "Ni(tmeda)Cl* → Ni(tmeda)* + Cl*", "note": "Its lowest proposed path had no saddle. Any further barrier is the height of a pose on that path over the lowest one.", "rev-vdW-DF2": [0.12, 0.16, 11.1, 11.4, 11.6], "r²SCAN+rVV10": [0.08, 0.16, 11.0, 11.3, 11.5], "optB88-vdW": [0.15, 0.17, 11.0, 11.3, 11.5], "RPBE": [0.0, 0.13, 11.4, 11.7, 11.8], "log10_prefactor": 12.8}, {"step": "Ni(tmeda)* → Ni* + tmeda*", "note": "Its top is the highest of several saddles.", "rev-vdW-DF2": [0.54, 0.96, 3.0, 4.7, 5.9], "r²SCAN+rVV10": [0.74, 1.11, 1.4, 3.4, 4.8], "optB88-vdW": [0.51, 0.92, 3.4, 5.1, 6.2], "RPBE": [0.83, 1.12, 1.3, 3.3, 4.7], "bonds_at_the_saddle": "Ni–N 2.78 Å", "log10_prefactor": 13.2}, {"step": "tmeda* → tmeda(g)", "rev-vdW-DF2": [1.45, 1.45, 4.5, 7.0, 8.7], "r²SCAN+rVV10": [1.57, 1.57, 3.3, 5.9, 7.8], "optB88-vdW": [1.57, 1.57, 3.2, 5.9, 7.7], "RPBE": [-0.15, 0.0, 13.0, 13.1, 13.1], "log10_prefactor": 19.7}, {"step": "Al(CH3)* + Cl* → Al(CH3)Cl*", "times": "2", "note": "Its lowest proposed path had no saddle. Any further barrier is the height of a pose on that path over the lowest one.", "rev-vdW-DF2": [-0.4, 0.0, 13.0, 13.1, 13.1], "r²SCAN+rVV10": [-0.31, 0.03, 13.0, 13.1, 13.1], "optB88-vdW": [-0.45, 0.0, 13.0, 13.1, 13.1], "RPBE": [-0.49, 0.02, 13.0, 13.1, 13.1], "log10_prefactor": 13.1}, {"step": "C2H2* → C2H2(g)", "rev-vdW-DF2": [2.15, 2.15, -5.3, -1.4, 1.3], "r²SCAN+rVV10": [2.46, 2.46, -8.5, -4.1, -1.0], "optB88-vdW": [2.06, 2.06, -4.3, -0.6, 2.0], "RPBE": [1.46, 1.46, 2.0, 4.6, 6.5], "log10_prefactor": 17.5}, {"step": "Ni* → Ni(s)", "reaction_energy_eV": {"rev-vdW-DF2": -0.96, "r²SCAN+rVV10": -1.2, "optB88-vdW": -0.92, "RPBE": -0.87}}]}, {"dose": "Al(CH3)3", "sum": "[Al(CH3)3]2(g) + 2 Al(CH3)Cl* → 2 Al(CH3)2Cl(g) + 2 Al(CH3)* + 2 H2(g) + C2H2*", "steps": [{"step": "[Al(CH3)3]2(g) → 2 Al(CH3)3*", "rev-vdW-DF2": [-0.93, 0.0, -0.1, -1.6, -2.6], "r²SCAN+rVV10": [-1.05, 0.0, 2.4, 0.5, -0.8], "optB88-vdW": [-0.96, 0.0, 0.2, -1.4, -2.4], "RPBE": [0.55, 0.55, -14.8, -14.2, -13.8]}, {"step": "Al(CH3)3* → Al(CH3)2* + CH3*", "times": "2", "rev-vdW-DF2": [-0.11, 0.13, 11.9, 12.1, 12.2], "r²SCAN+rVV10": [-0.26, 0.06, 12.5, 12.6, 12.7], "optB88-vdW": [0.0, 0.21, 11.0, 11.4, 11.6], "RPBE": [-0.08, 0.19, 11.2, 11.6, 11.8], "bonds_at_the_saddle": "Al–C 2.90 Å", "log10_prefactor": 13.2}, {"step": "Al(CH3)2* → Al(CH3)* + CH3*", "times": "2", "rev-vdW-DF2": [0.25, 0.42, 7.2, 8.0, 8.5], "r²SCAN+rVV10": [0.08, 0.36, 7.8, 8.5, 8.9], "optB88-vdW": [0.37, 0.45, 6.8, 7.7, 8.2], "RPBE": [0.39, 0.56, 5.7, 6.7, 7.4], "bonds_at_the_saddle": "Al–C 3.01 Å", "log10_prefactor": 11.7}, {"step": "Al(CH3)Cl* + CH3* → Al(CH3)2Cl*", "times": "2", "rev-vdW-DF2": [-0.03, 0.24, 10.1, 10.6, 11.0], "r²SCAN+rVV10": [0.17, 0.43, 8.0, 8.9, 9.5], "optB88-vdW": [-0.18, 0.11, 11.5, 11.8, 11.9], "RPBE": [-0.16, 0.16, 10.9, 11.3, 11.5], "bonds_at_the_saddle": "Al–C 2.88 Å", "log10_prefactor": 12.7}, {"step": "Al(CH3)2Cl* → Al(CH3)2Cl(g)", "times": "2", "rev-vdW-DF2": [1.16, 1.16, 5.7, 7.7, 9.0], "r²SCAN+rVV10": [1.28, 1.28, 4.4, 6.6, 8.1], "optB88-vdW": [1.21, 1.21, 5.1, 7.2, 8.6], "RPBE": [0.26, 0.26, 13.0, 13.1, 13.1], "log10_prefactor": 17.9}, {"step": "CH3* → CH2* + H*", "times": "2", "rev-vdW-DF2": [0.4, 0.87, 5.1, 6.5, 7.5], "r²SCAN+rVV10": [0.36, 0.89, 5.0, 6.4, 7.5], "optB88-vdW": [0.43, 0.92, 4.6, 6.1, 7.2], "RPBE": [0.53, 0.96, 4.2, 5.8, 6.9], "bonds_at_the_saddle": "C–H 1.88 Å", "log10_prefactor": 14.2}, {"step": "CH2* → CH* + H*", "times": "2", "rev-vdW-DF2": [-0.35, 0.29, 10.6, 11.1, 11.4], "r²SCAN+rVV10": [-0.42, 0.27, 10.8, 11.2, 11.5], "optB88-vdW": [-0.31, 0.34, 10.1, 10.6, 11.0], "RPBE": [-0.32, 0.3, 10.5, 11.0, 11.3], "bonds_at_the_saddle": "C–H 1.61 Å", "log10_prefactor": 13.6}, {"step": "2 CH* → C2H2*", "rev-vdW-DF2": [-0.52, 0.97, 2.6, 4.4, 5.7], "r²SCAN+rVV10": [-0.52, 1.05, 1.7, 3.7, 5.1], "optB88-vdW": [-0.5, 0.96, 2.7, 4.5, 5.8], "RPBE": [-0.55, 0.98, 2.5, 4.3, 5.6], "bonds_at_the_saddle": "C–C 2.20 Å", "log10_prefactor": 13.0}, {"step": "2 H* → H2*", "times": "2", "note": "Its top is the highest of several saddles.", "rev-vdW-DF2": [0.57, 0.78, 5.4, 6.9, 7.9], "r²SCAN+rVV10": [0.86, 0.87, 4.4, 6.1, 7.3], "optB88-vdW": [0.44, 0.78, 5.5, 7.0, 8.0], "RPBE": [0.36, 0.74, 5.8, 7.3, 8.3], "bonds_at_the_saddle": "H–H 1.26 Å", "log10_prefactor": 13.8}, {"step": "H2* → H2(g)", "times": "2", "rev-vdW-DF2": [0.04, 0.04, 11.8, 11.7, 11.6], "r²SCAN+rVV10": [0.04, 0.04, 11.8, 11.7, 11.6], "optB88-vdW": [0.05, 0.05, 11.6, 11.6, 11.5], "RPBE": [-0.01, 0.0, 12.3, 12.1, 11.9], "log10_prefactor": 12.0}]}]}, "competing_reactions": {"fastest_steps_of_each_reactant_and_ligand": {"Ni(tmeda)Cl2*": [{"step": "Ni(tmeda)Cl2* + Al* → Ni(tmeda)Cl* + AlCl*", "rev-vdW-DF2": [-2.05, 0.13, 11.3, 11.5, 11.7], "r²SCAN+rVV10": [-1.9, 0.27, 9.8, 10.3, 10.7], "optB88-vdW": [-1.98, 0.1, 11.5, 11.7, 11.9], "RPBE": [-1.99, 0.02, 12.5, 12.5, 12.5], "bonds_at_the_saddle": "Ni–Cl 2.33 Å, Cl–Al 2.71 Å", "log10_prefactor": 12.7}, {"step": "Ni(tmeda)Cl2* + Al(CH3)2* → Ni(tmeda)Cl* + Al(CH3)2Cl*", "note": "Its top isn't a converged saddle, but is held where a learned potential's was. In DFT further bonds parted beyond its top.", "rev-vdW-DF2": [-1.15, 0.03, 10.8, 10.9, 10.9], "r²SCAN+rVV10": [-0.75, 0.04, 10.7, 10.8, 10.8], "optB88-vdW": [-1.15, 0.0, 11.4, 11.4, 11.3], "RPBE": [-0.81, 0.35, 7.4, 8.1, 8.5], "log10_prefactor": 11.1}, {"step": "Ni(tmeda)Cl2* → Ni(tmeda)Cl* + Cl*", "values": "as above"}, {"step": "Ni(tmeda)Cl2* → Ni(tmeda)Cl2(g)", "rev-vdW-DF2": [1.61, 1.61, 0.1, 2.9, 4.9], "r²SCAN+rVV10": [1.44, 1.44, 1.9, 4.4, 6.2], "optB88-vdW": [1.77, 1.77, -1.5, 1.6, 3.8], "RPBE": [0.08, 0.08, 13.0, 13.1, 13.1], "log10_prefactor": 17.1}], "Al(CH3)3*": [{"step": "Al(CH3)3* → Al(CH3)2* + CH3*", "values": "as above"}, {"step": "Al(CH3)3* → Al(CH3)3(g)", "rev-vdW-DF2": [0.91, 0.91, 8.6, 10.2, 11.2], "r²SCAN+rVV10": [1.08, 1.08, 6.8, 8.6, 9.9], "optB88-vdW": [0.93, 0.93, 8.4, 10.0, 11.0], "RPBE": [-0.05, 0.0, 13.0, 13.1, 13.1], "log10_prefactor": 18.2}, {"step": "Ni(tmeda)Cl2* + Al(CH3)3* → Ni(tmeda)Cl* + Al(CH3)3Cl*", "note": "Its top isn't a converged saddle, but is held where a learned potential's was. In DFT further bonds parted beyond its top.", "rev-vdW-DF2": [-0.72, 0.28, 8.8, 9.3, 9.7], "r²SCAN+rVV10": [-0.3, 0.28, 8.8, 9.3, 9.7], "optB88-vdW": [-0.75, 0.27, 8.9, 9.4, 9.7], "RPBE": [-0.67, 0.8, 3.3, 4.7, 5.8], "log10_prefactor": 11.8}], "tmeda*": [{"step": "tmeda* → tmeda(g)", "values": "as above"}, {"step": "tmeda* → CH3N(CH3)CH2CHN(CH3)CH3* + H*", "rev-vdW-DF2": [0.24, 1.18, 2.1, 4.1, 5.5], "r²SCAN+rVV10": [0.08, 1.14, 2.6, 4.5, 5.8], "optB88-vdW": [0.34, 1.29, 0.9, 3.1, 4.6], "RPBE": [0.49, 1.33, 0.5, 2.7, 4.3], "bonds_at_the_saddle": "C–H 1.50 Å", "log10_prefactor": 14.4}, {"step": "tmeda* → CH3N(CH2)CH2CH2N(CH3)CH3* + H*", "rev-vdW-DF2": [0.41, 1.27, 0.7, 2.9, 4.4], "r²SCAN+rVV10": [0.26, 1.21, 1.4, 3.4, 4.8], "optB88-vdW": [0.51, 1.39, -0.5, 1.8, 3.5], "RPBE": [0.63, 1.46, -1.2, 1.2, 3.0], "bonds_at_the_saddle": "C–H 1.54 Å", "log10_prefactor": 14.0}], "CH3*": [{"step": "CH3* → CH2* + H*", "values": "as above"}, {"step": "CH3* → CH3(g)", "rev-vdW-DF2": [1.69, 1.69, -0.5, 2.4, 4.4], "r²SCAN+rVV10": [1.69, 1.69, -0.6, 2.4, 4.4], "optB88-vdW": [1.59, 1.59, 0.5, 3.3, 5.2], "RPBE": [1.12, 1.12, 5.5, 7.4, 8.7], "log10_prefactor": 17.2}]}, "the_precursor_alone": {"about": "One dose and purge of the precursor on the clean face at 400 °C, in rev-vdW-DF2's simulation.", "gases_given_off_less_taken_up_per_nm2": {"H2(g)": 13, "Ni(tmeda)Cl2(g)": -8.5, "HCl(g)": 7.1, "tmeda(g)": 5.5, "C2H2(g)": 4.2, "AlCl3(g)": 3.2, "HCN(g)": 0.035}, "left_on_each_nm2": {"NCHCHN*": 2.8, "C2*": 1.8, "Ni*": 1.6, "Cl*": 0.36, "N*": 0.31}, "one_of_its_routes": "Ni(tmeda)Cl2(g) → Ni* + 5/6 tmeda(g) + 1/6 NCHCHN* + 1/6 C2H2(g) + 2 HCl(g) + 1/6 C2*", "steps": [{"step": "Ni(tmeda)Cl2(g) → Ni(tmeda)Cl2*", "values": "as above"}, {"step": "Ni(tmeda)Cl2* → Ni(tmeda)Cl* + Cl*", "values": "as above"}, {"step": "Ni(tmeda)Cl* → Ni(tmeda)* + Cl*", "times": "1/6", "values": "as above"}, {"step": "Ni(tmeda)Cl* → NiCl* + tmeda*", "times": "5/6", "rev-vdW-DF2": [0.26, 0.62, 7.2, 8.3, 9.1], "r²SCAN+rVV10": [0.41, 0.79, 5.4, 6.8, 7.8], "optB88-vdW": [0.24, 0.56, 7.8, 8.8, 9.5], "RPBE": [0.32, 0.53, 8.1, 9.1, 9.7], "bonds_at_the_saddle": "Ni–N 2.96 Å", "log10_prefactor": 13.7}, {"step": "Ni(tmeda)* → Ni(CH3N(CH2)CH2CH2N(CH3)CH3)* + H*", "times": "1/6", "rev-vdW-DF2": [0.43, 0.95, 4.7, 6.2, 7.2], "r²SCAN+rVV10": [0.37, 0.96, 4.6, 6.1, 7.1], "optB88-vdW": [0.46, 1.05, 3.6, 5.3, 6.5], "RPBE": [0.69, 1.02, 3.9, 5.5, 6.7], "bonds_at_the_saddle": "C–H 1.53 Å", "log10_prefactor": 14.5}, {"step": "Ni(CH3N(CH2)CH2CH2N(CH3)CH3)* → Ni* + CH3N(CH2)CH2CH2N(CH3)CH3*", "times": "1/6", "note": "Its top is the highest of several saddles.", "rev-vdW-DF2": [0.52, 0.85, 4.0, 5.5, 6.6], "r²SCAN+rVV10": [0.63, 0.94, 2.9, 4.6, 5.8], "optB88-vdW": [0.56, 0.89, 3.5, 5.1, 6.2], "RPBE": [0.77, 1.12, 1.1, 3.1, 4.5], "bonds_at_the_saddle": "Ni–N 2.62 Å", "log10_prefactor": 12.9}, {"step": "CH3N(CH2)CH2CH2N(CH3)CH3* → CH3N(CH)CH2CH2N(CH3)CH3* + H*", "times": "1/6", "rev-vdW-DF2": [0.18, 0.7, 7.1, 8.1, 8.8], "r²SCAN+rVV10": [0.08, 0.67, 7.3, 8.3, 9.0], "optB88-vdW": [0.22, 0.74, 6.6, 7.7, 8.5], "RPBE": [0.36, 0.88, 5.1, 6.5, 7.5], "bonds_at_the_saddle": "C–H 1.77 Å", "log10_prefactor": 14.2}, {"step": "tmeda* → tmeda(g)", "times": "5/6", "values": "as above"}, {"step": "CH3N(CH)CH2CH2N(CH3)CH3* → CH3N(C)CH2CH2N(CH3)CH3* + H*", "times": "1/6", "rev-vdW-DF2": [-0.06, 0.76, 6.9, 8.2, 9.1], "r²SCAN+rVV10": [-0.17, 0.72, 7.3, 8.5, 9.4], "optB88-vdW": [0.05, 0.88, 5.7, 7.1, 8.2], "RPBE": [-0.25, 0.54, 9.2, 10.1, 10.7], "bonds_at_the_saddle": "C–H 1.47 Å", "log10_prefactor": 14.8}, {"step": "CH3N(C)CH2CH2N(CH3)CH3* → CH3N(C)CH2CH2N(CH2)CH3* + H*", "times": "1/6", "rev-vdW-DF2": [0.54, 1.41, -0.8, 1.5, 3.2], "r²SCAN+rVV10": [0.4, 1.36, -0.3, 2.0, 3.6], "optB88-vdW": [0.65, 1.54, -2.1, 0.5, 2.3], "RPBE": [0.76, 1.69, -3.7, -0.9, 1.2], "bonds_at_the_saddle": "C–H 1.52 Å", "log10_prefactor": 14.0}, {"step": "CH3N(C)CH2CH2N(CH2)CH3* → CH3N(C)CH2CH2N(CH)CH3* + H*", "times": "1/6", "rev-vdW-DF2": [0.16, 0.75, 6.0, 7.2, 8.0], "r²SCAN+rVV10": [0.03, 0.71, 6.3, 7.5, 8.2], "optB88-vdW": [0.21, 0.79, 5.5, 6.8, 7.7], "RPBE": [0.31, 0.9, 4.3, 5.8, 6.8], "bonds_at_the_saddle": "C–H 1.75 Å", "log10_prefactor": 13.7}, {"step": "CH3N(C)CH2CH2N(CH)CH3* → CH3N(C)CH2CH2NCH3* + CH*", "times": "1/6", "rev-vdW-DF2": [-0.08, 0.72, 6.4, 7.6, 8.5], "r²SCAN+rVV10": [-0.14, 0.75, 6.1, 7.4, 8.3], "optB88-vdW": [-0.1, 0.72, 6.3, 7.6, 8.5], "RPBE": [-0.05, 0.63, 7.4, 8.4, 9.2], "bonds_at_the_saddle": "N–C 2.14 Å", "log10_prefactor": 13.9}, {"step": "CH3N(C)CH2CH2NCH3* → CH3N(C)CH2CH2NCH2* + H*", "times": "1/6", "rev-vdW-DF2": [0.03, 0.84, 5.0, 6.3, 7.3], "r²SCAN+rVV10": [-0.13, 0.76, 5.9, 7.1, 7.9], "optB88-vdW": [0.12, 0.95, 3.8, 5.4, 6.4], "RPBE": [0.17, 0.95, 3.8, 5.3, 6.4], "bonds_at_the_saddle": "C–H 1.57 Å", "log10_prefactor": 13.7}, {"step": "CH3N(C)CH2CH2NCH2* → CH3N(C)CH2CH2NCH* + H*", "times": "1/6", "rev-vdW-DF2": [-0.04, 0.53, 8.8, 9.6, 10.1], "r²SCAN+rVV10": [-0.16, 0.47, 9.3, 10.0, 10.5], "optB88-vdW": [0.04, 0.6, 8.0, 8.9, 9.5], "RPBE": [0.03, 0.63, 7.7, 8.7, 9.4], "bonds_at_the_saddle": "C–H 1.60 Å", "log10_prefactor": 14.2}, {"step": "CH3N(C)CH2CH2NCH* → CH3N(C)CH2CH2N* + CH*", "times": "1/6", "rev-vdW-DF2": [-0.28, 0.99, 3.1, 4.9, 6.1], "r²SCAN+rVV10": [-0.3, 1.0, 2.9, 4.7, 6.0], "optB88-vdW": [-0.37, 0.97, 3.2, 5.0, 6.2], "RPBE": [-0.26, 1.04, 2.5, 4.4, 5.7], "bonds_at_the_saddle": "N–C 1.88 Å", "log10_prefactor": 13.5}, {"step": "CH3N(C)CH2CH2N* → CH3NCH2CH2N* + C*", "times": "1/6", "rev-vdW-DF2": [0.14, 1.17, 0.7, 2.8, 4.3], "r²SCAN+rVV10": [0.02, 1.23, 0.0, 2.2, 3.8], "optB88-vdW": [0.05, 1.05, 1.9, 3.8, 5.1], "RPBE": [0.38, 1.3, -0.6, 1.7, 3.3], "bonds_at_the_saddle": "C–N 2.09 Å", "log10_prefactor": 13.1}, {"step": "CH3NCH2CH2N* → CH2NCH2CH2N* + H*", "times": "1/6", "rev-vdW-DF2": [0.28, 1.12, 3.0, 4.9, 6.2], "r²SCAN+rVV10": [0.18, 1.17, 2.5, 4.5, 5.8], "optB88-vdW": [0.32, 1.17, 2.5, 4.4, 5.8], "RPBE": [0.44, 1.12, 3.0, 4.8, 6.2], "bonds_at_the_saddle": "C–H 1.79 Å", "log10_prefactor": 14.7}, {"step": "CH2NCH2CH2N* → CHNCH2CH2N* + H*", "times": "1/6", "rev-vdW-DF2": [-0.02, 0.82, 6.0, 7.3, 8.3], "r²SCAN+rVV10": [-0.14, 0.81, 6.1, 7.4, 8.3], "optB88-vdW": [0.05, 0.86, 5.6, 7.0, 8.0], "RPBE": [0.04, 0.82, 6.0, 7.3, 8.2], "bonds_at_the_saddle": "C–H 1.44 Å", "log10_prefactor": 14.5}, {"step": "CHNCH2CH2N* → NCH2CH2N* + CH*", "times": "1/6", "rev-vdW-DF2": [-0.17, 1.04, 2.9, 4.8, 6.1], "r²SCAN+rVV10": [1.04, 2.9, 4.8, 6.1], "optB88-vdW": [-0.2, 1.08, 2.5, 4.4, 5.8], "RPBE": [-0.17, 1.1, 2.3, 4.3, 5.6], "bonds_at_the_saddle": "C–N 1.88 Å", "log10_prefactor": 13.9}, {"step": "NCH2CH2N* → NCH2CHN* + H*", "times": "1/6", "rev-vdW-DF2": [0.36, 0.92, 4.9, 6.3, 7.3], "r²SCAN+rVV10": [0.26, 0.89, 5.2, 6.6, 7.6], "optB88-vdW": [0.43, 0.98, 4.2, 5.7, 6.9], "RPBE": [0.51, 1.06, 3.4, 5.1, 6.3], "bonds_at_the_saddle": "C–H 1.63 Å", "log10_prefactor": 14.4}, {"step": "NCH2CHN* → NCHCHN* + H*", "times": "1/6", "rev-vdW-DF2": [-0.08, 0.92, 4.7, 6.2, 7.3], "r²SCAN+rVV10": [-0.12, 0.88, 5.1, 6.6, 7.6], "optB88-vdW": [-0.06, 1.01, 3.8, 5.5, 6.6], "RPBE": [-0.1, 1.02, 3.7, 5.4, 6.5], "bonds_at_the_saddle": "C–H 1.54 Å", "log10_prefactor": 14.3}, {"step": "NiCl* → Ni* + Cl*", "times": "5/6", "rev-vdW-DF2": [0.4, 0.44, 8.0, 8.8, 9.4], "r²SCAN+rVV10": [0.41, 0.49, 7.5, 8.4, 9.0], "optB88-vdW": [0.42, 0.44, 8.0, 8.8, 9.4], "RPBE": [0.51, 0.51, 7.4, 8.3, 9.0], "bonds_at_the_saddle": "Ni–Cl 3.06 Å", "log10_prefactor": 12.7}, {"step": "2 CH* → C2H2*", "times": "1/6", "values": "as above"}, {"step": "C2H2* → C2H2(g)", "times": "1/6", "values": "as above"}, {"step": "CH* + C* → CHC*", "times": "1/6", "rev-vdW-DF2": [-0.31, 1.16, 0.8, 2.9, 4.4], "r²SCAN+rVV10": [-0.29, 1.27, -0.4, 2.0, 3.7], "optB88-vdW": [-0.31, 1.13, 1.1, 3.2, 4.7], "RPBE": [-0.33, 1.18, 0.6, 2.8, 4.3], "bonds_at_the_saddle": "C–C 2.28 Å", "log10_prefactor": 13.1}, {"step": "CHC* → C2* + H*", "times": "1/6", "rev-vdW-DF2": [0.31, 1.29, 0.7, 2.9, 4.4], "r²SCAN+rVV10": [1.29, 0.6, 2.8, 4.4], "optB88-vdW": [0.3, 1.3, 0.5, 2.7, 4.3], "RPBE": [0.36, 1.33, 0.2, 2.5, 4.1], "bonds_at_the_saddle": "C–H 1.44 Å", "log10_prefactor": 14.2}, {"step": "Cl* + H* → HCl*", "times": "2", "rev-vdW-DF2": [1.12, 1.27, 1.0, 3.3, 4.9], "r²SCAN+rVV10": [1.4, 1.53, -1.8, 1.0, 3.0], "optB88-vdW": [1.07, 1.26, 1.1, 3.4, 5.0], "RPBE": [0.75, 1.06, 3.2, 5.1, 6.5], "bonds_at_the_saddle": "Cl–H 1.49 Å", "log10_prefactor": 14.4}, {"step": "HCl* → HCl(g)", "times": "2", "rev-vdW-DF2": [11.6, 11.9, 12.1], "r²SCAN+rVV10": [0.24, 0.24, 11.6, 11.9, 12.1], "optB88-vdW": [0.27, 0.27, 11.2, 11.6, 11.9], "RPBE": [0.0, 0.0, 13.0, 13.1, 13.1], "log10_prefactor": 14.0}]}, "by_thermodynamics": {"about": "Each reactant's most favourable overall reaction by itself or with the film, whatever its rate, among the calculated solids and this network's gases, by rev-vdW-DF2's free energy at 300 °C.", "Ni(tmeda)Cl2": {"reaction": "49/6 NiAl(s) + Ni(tmeda)Cl2(g) → 11/6 Ni5Al3(s) + 2/3 AlCl3(s) + 2 AlN(s) + 2 C(s) + 4 CH4(g)", "electronic energy, and free energy at 200, 300 and 400 °C with each gas at 1 bar, in eV": {"rev-vdW-DF2": [-8.1, -10.18, -10.52, -10.87], "r²SCAN+rVV10": [-7.66, -9.73, -10.08, -10.42], "optB88-vdW": [-8.83, -10.91, -11.26, -11.6], "RPBE": [-7.1, -9.17, -9.52, -9.86]}, "agreement": "The functionals agree on the sign at 300 °C, where they differ by up to 1.74 eV, or 17% of its mean size."}, "Al(CH3)3": {"reaction": "2 NiAl(s) + Al(CH3)3(g) → Ni2Al3(s) + 3/4 C(s) + 9/4 CH4(g)", "electronic energy, and free energy at 200, 300 and 400 °C with each gas at 1 bar, in eV": {"rev-vdW-DF2": [-1.76, -2.04, -2.1, -2.16], "r²SCAN+rVV10": [-1.78, -2.06, -2.12, -2.18], "optB88-vdW": [-1.71, -1.98, -2.04, -2.1], "RPBE": [-1.58, -1.86, -1.92, -1.98]}, "agreement": "The functionals agree on the sign at 300 °C, where they differ by up to 0.20 eV, or 10% of its mean size."}}, "decomposition_in_the_gas": {"method": "Single points in Gaussian bases in our DFT code, on PBE0-D3(BJ) structures, for the single steps that a search with the learned potential OrbMol-v2 found likeliest. Saddles have transition-state theory's rates, and bonds that break without one a ceiling, from rejoining at every collision. The rates are for 10 Pa of the vapour in 100 Pa of N2, and are forward ones alone, so less is lost where the products rejoin. Surfaces, chains and routes of several steps aren't counted, and can be far faster. Against 5 measured rates of silanes' and aluminium alkyls' eliminations at high pressure, the rates were off by a mean factor of 18.1 in ωB97M-V, 19.8 in PBE0-D3(BJ) and 86.0 in r²SCAN-D4. As free-energy barriers, in ωB97M-V, 8 differences between them of over 0.2 eV (0.68 on average) were 29% off, and 100% had the right sign. So ωB97M-V missed our pass mark (tenfold, with differences under 50% off and 85% right in sign). No transition metal's rate was checked, nor the slowing at low pressure. These rates aren't in the simulation.", "Ni(tmeda)Cl2": {"fastest_at_400_°C": "Ni(tmeda)Cl2 → NiCl2 + tmeda", "doubts": ["Some of these results are doubtful; see the notes after them."], "log10 of a ceiling on the calculated channels' forward rate per second at 200, 300 and 400 °C": {"ωB97M-V": [-6.5, -2.2, 0.9], "PBE0-D3(BJ)": [-5.7, -1.5, 1.4], "r²SCAN-D4": [-5.7, -1.4, 1.5], "ωB97M(2)": [-7.6, -3.0, 0.1], "CCSD(T)": [-9.4, -4.5, -1.1]}, "notes_on_the_results": {"doubts": ["ωB97M-V's energy of Ni(tmeda)Cl2 → NiCl2 + tmeda is 26 kJ/mol below CCSD(T)'s 269 (both electronic), so the main value is unsure."]}}, "Al(CH3)3": {"fastest_at_400_°C": "Al(CH3)3 → Al(CH3)2 + CH3", "log10 of a ceiling on the calculated channels' forward rate per second at 200, 300 and 400 °C": {"ωB97M-V": [-21.6, -14.8, -9.9], "PBE0-D3(BJ)": [-18.9, -12.6, -8.1], "r²SCAN-D4": [-17.6, -11.4, -7.1], "ωB97M(2)": [-21.1, -14.3, -9.6], "CCSD(T)": [-20.3, -13.7, -9.0]}}}}, "simulated_growth": {"about": "Simulated every 25 °C. Growth is the metal's atoms a nm² in the last cycle, and counts from 0.15. It's unlimited, as in chemical vapour deposition, if it's over 30 or if a dose of the precursor by itself still deposits over a quarter as much after 200 to 1,900 s of it, on the shared steps, which lack any traps or routes that this cycle's add. That deposit may then still be changing, by tenfold or more. What one reactant deposits otherwise is named at about that share, and etching is a net loss of the metal. Such rates assume an endless supply of gas. Self-limited growth needn't be saturated, since the cycle may clear the residues that stop a reactant by itself. A window is where growth is self-limited, the metal's share of the deposit is within 9 at.% of the film's, the precursor doesn't go on depositing with its residues, and no foreign solid is named. One is named only if it's favoured at the end of every dose (in unlimited growth, of the precursor's), among the elements and the incomplete set of compounds, nearly all binary, that were calculated. The face also has to hold over one atom a nm² of each of its foreign elements, even if only in whole ligands, so a solid may be favoured within a window too. Of several, the one that gains most for each of its atoms is named, though another may be more stable. All four functionals put every checked deposition from a halide, a carbonyl or RuO4 too far uphill, by about half of its enthalpy's mean size, so a lack of growth, or etching, may be false even where they agree.", "doubt": "The precursor's carbon has no sink in the model's main runs, so any that stays shuts the face, and limits the growth by assumption. A lack of deposition by the precursor alone, or a window's upper end, is therefore no sign that it's stable. In the other limit, if its carbon can also become graphite with no barrier, which may be too easy, the precursor alone first goes on depositing at 425 °C in rev-vdW-DF2. Only bare C atoms and chains become graphite, so any other fragments can jam the face, and delay that by over 100 K. Each functional takes free Ni(tmeda)Cl2 at its own lowest spin, with 0 unpaired electrons in rev-vdW-DF2, but 2 in r²SCAN+rVV10 and 2 in RPBE. On the face they all began from rev-vdW-DF2's spin, so one that favours another may bind it too weakly, by up to several tenths of an eV.", "rev-vdW-DF2": {"outcomes": {"50 °C": "self-limited growth, off the film's composition, with solid C favoured", "75 to 225 °C": "no growth of NiAl, with solid C favoured", "250 to 325 °C": "no growth of NiAl, with solid C favoured; the co-reactant by itself, from the clean face, goes on depositing its own metal", "350 °C": "no growth of NiAl, with solid C favoured", "375 °C": "no growth of NiAl, with solid C favoured; the co-reactant by itself, from the clean face, goes on depositing its own metal", "400 °C": "no growth of NiAl, with solid C favoured", "425 to 450 °C": "the cycles deposit an excess of the co-reactant's metal, with solid C favoured", "475 to 500 °C": "no growth of NiAl, with solid C favoured", "525 to 550 °C": "no growth of NiAl, with solid C favoured; the co-reactant by itself, from the clean face, goes on depositing its own metal", "575 to 650 °C": "no growth of NiAl, with solid C favoured"}, "°C": [100, 150, 200, 250, 300, 350, 400], "Ni in a cycle": [0, 0, 0.016, 0, 0, 0, 0], "Al in a cycle": [0, 0, 0.032, 0.0059, 0.031, 0.14, 0.59], "Ni from the precursor alone, with no sink for its carbon": [0, 0, 0.018, 0, 0.011, 0, 0], "Ni from the precursor alone, if its residues can form solids, and its carbon graphite, with no barrier": [0, 0, 0.019, 0.007, 0.014, 0, 0.014], "atoms from Al(CH3)3 alone, in one dose after a long exposure of the clean face": [0, 0, 0, 0.16, 1.3, 0.1, 0.07], "still_changing_in_the_last_cycle": "50 to 75, 200, 375 and 475 to 650 °C", "earlier_cycles_that_did_grow_where_the_last_doesn't,_if_ten_or_more": {"75 °C": 52, "100 °C": 16}, "C left in broken ligands by its first dose": [0.74, 0.93, 1.0, 2.8, 5.7, 6.2, 9.1]}, "r²SCAN+rVV10": {"outcomes": {"50 to 325 °C": "no growth of NiAl, with solid C favoured", "350 to 375 °C": "no growth of NiAl, with solid C favoured; the co-reactant by itself, from the clean face, goes on depositing its own metal", "400 °C": "the cycles deposit an excess of the co-reactant's metal, with solid C favoured", "425 °C": "the cycles deposit an excess of the co-reactant's metal, with solid AlN favoured", "450 °C": "the cycles deposit an excess of the co-reactant's metal, with solid C favoured; the co-reactant by itself, from the clean face, goes on depositing its own metal", "475 °C": "no growth of NiAl, with solid C favoured; the co-reactant by itself, from the clean face, goes on depositing its own metal", "500 to 625 °C": "the cycles deposit an excess of the co-reactant's metal, with solid C favoured; the co-reactant by itself, from the clean face, goes on depositing its own metal", "650 °C": "the cycles deposit an excess of the co-reactant's metal, with solid C favoured"}, "°C": [100, 150, 200, 250, 300, 350, 400], "Ni in a cycle": [0, 0, 0, 0, 0, 0, 0], "Al in a cycle": [0, 0, 0, 0.022, 0.045, 0.25, 1.2], "Ni from the precursor alone, with no sink for its carbon": [0, 0, 0.0087, 0, 0, 0, 0], "Ni from the precursor alone, if its residues can form solids, and its carbon graphite, with no barrier": [0, 0, 0.013, 0, 0, 0.0097, 0.019], "atoms from Al(CH3)3 alone, in one dose after a long exposure of the clean face": [0, 0, 0, 0, 0.028, 0.19, 0.07], "still_changing_in_the_last_cycle": "275, 400 to 475 and 625 to 650 °C", "C left in broken ligands by its first dose": [1.5, 3.6, 5.0, 5.9, 10, 11, 11], "at_375_°C_where_the_cycles_give_no_growth": {"left_on_each_nm2": {"Al*": 13, "Al(CH3)*": 8.3, "C2*": 4.1, "NCHCHN*": 1.9}, "most_limiting_step": "The face is still slowly filling with C, of which the doses remove less than they bring."}}, "optB88-vdW": {"outcomes": {"50 to 75 °C": "self-limited growth, off the film's composition, with solid C favoured", "100 to 350 °C": "no growth of NiAl, with solid C favoured", "375 to 400 °C": "no growth of NiAl, with solid C favoured; the co-reactant by itself, from the clean face, goes on depositing its own metal", "425 to 450 °C": "the cycles deposit an excess of the co-reactant's metal, with solid C favoured; the co-reactant by itself, from the clean face, goes on depositing its own metal", "475 °C": "the cycles deposit an excess of the co-reactant's metal, with solid C favoured", "500 °C": "no growth of NiAl, with solid C favoured", "525 to 575 °C": "no growth of NiAl, with solid C favoured; the co-reactant by itself, from the clean face, goes on depositing its own metal", "600 to 625 °C": "the cycles deposit an excess of the co-reactant's metal, with solid C favoured", "650 °C": "no growth of NiAl, with solid C favoured"}, "°C": [100, 150, 200, 250, 300, 350, 400], "Ni in a cycle": [0.028, 0.0093, 0, 0, 0, 0, 0], "Al in a cycle": [0, 0, 0, 0.011, 0.023, 0.1, 0.55], "Ni from the precursor alone, with no sink for its carbon": [0, 0.0064, 0, 0, 0.0067, 0, 0], "Ni from the precursor alone, if its residues can form solids, and its carbon graphite, with no barrier": [0, 0.0064, 0, 0, 0.0069, 0, 0], "atoms from Al(CH3)3 alone, in one dose after a long exposure of the clean face": [0, 0, 0.029, 0.022, 0.027, 0.076, 0.48], "still_changing_in_the_last_cycle": "50 to 100, 175, 250, 300 to 325 and 500 to 650 °C", "earlier_cycles_that_did_grow_where_the_last_doesn't,_if_ten_or_more": {"100 °C": 83, "125 °C": 53, "150 °C": 33, "175 °C": 30}, "C left in broken ligands by its first dose": [0.014, 0.027, 0.08, 0.88, 0.66, 0.8, 1.8]}, "RPBE": {"outcomes": {"50 to 125 °C": "no growth of NiAl", "150 to 400 °C": "no growth of NiAl, with solid C favoured", "425 °C": "the cycles deposit an excess of the co-reactant's metal, with solid C favoured", "450 °C": "no growth of NiAl, with solid C favoured", "475 to 575 °C": "no growth of NiAl, with solid C favoured; the co-reactant by itself, from the clean face, goes on depositing its own metal", "600 to 650 °C": "the cycles deposit an excess of the co-reactant's metal, with solid C favoured; the co-reactant by itself, from the clean face, goes on depositing its own metal"}, "°C": [100, 150, 200, 250, 300, 350, 400], "Ni in a cycle": [0, 0, 0, 0.0066, 0.007, 0.011, 0], "Al in a cycle": [0, 0, 0, 0, 0.025, 0.42, 0.48], "Ni from the precursor alone, with no sink for its carbon": [0, 0, 0, 0.011, 0.014, 0.011, 0.011], "Ni from the precursor alone, if its residues can form solids, and its carbon graphite, with no barrier": [0, 0, 0, 0.011, 0.018, 0.0097, 0.0099], "atoms from Al(CH3)3 alone, in one dose after a long exposure of the clean face": [0, 0, 0, 0, 0.013, 0.1, 0.077], "still_changing_in_the_last_cycle": "400 to 650 °C", "C left in broken ligands by its first dose": [0, 0, 0, 0, 0.037, 0.1], "at_400_°C_where_the_cycles_give_no_growth": {"left_on_each_nm2": {"Al*": 13, "Al(CH3)*": 4.3, "C2*": 4.2, "NCHCHN*": 0.064}, "most_limiting_step": "CHC* + H* → C2H2*, in the dose and purge of Ni(tmeda)Cl2. Its barrier on the bare face is 0.92 eV. Made ten times faster both ways, it raises the growth a few cycles later from 0.00034 to 0.019, the most of 4 tried that pile up no residue. Over the last 20 of 200 more cycles the mean growth is 0.037 with that haste, and 0.00034 without."}}, "rev-vdW-DF2, if every adsorbate crowds every other": {"50 to 75 °C": "no growth of NiAl, with solid C favoured", "100 to 225 °C": "self-limited growth, off the film's composition, with solid C favoured", "250 to 325 °C": "no growth of NiAl, with solid C favoured", "350 to 450 °C": "no growth of NiAl, with solid AlN favoured", "475 to 500 °C": "no growth of NiAl, with solid C favoured", "525 °C": "unlimited growth, off the film's composition, with solid C favoured", "550 °C": "unlimited growth, with solid C favoured; a dose converts or removes nearly all of the main solid within reach, so the amounts may depend on that assumed depth", "575 °C": "unlimited growth, off the film's composition, with solid C favoured; a dose converts or removes nearly all of the main solid within reach, so the amounts may depend on that assumed depth", "600 °C": "unlimited growth, off the film's composition, with solid C favoured", "625 to 650 °C": "unlimited growth, off the film's composition, with solid C favoured; the precursor by itself deposits more if its residues can form Ni3C (which is unstable to its elements at 300 °C, and so stands for an impure film)"}, "rev-vdW-DF2, if a metal atom can join or leave the film with one halogen, as at a kink": {"50 °C": "self-limited growth, off the film's composition, with solid C favoured", "75 to 225 °C": "no growth of NiAl, with solid C favoured", "250 to 325 °C": "no growth of NiAl, with solid C favoured; the co-reactant by itself, from the clean face, goes on depositing its own metal", "350 °C": "no growth of NiAl, with solid C favoured", "375 °C": "no growth of NiAl, with solid C favoured; the co-reactant by itself, from the clean face, goes on depositing its own metal", "400 °C": "no growth of NiAl, with solid C favoured", "425 to 450 °C": "the cycles deposit an excess of the co-reactant's metal, with solid C favoured", "475 to 500 °C": "no growth of NiAl, with solid C favoured", "525 to 550 °C": "no growth of NiAl, with solid C favoured; the co-reactant by itself, from the clean face, goes on depositing its own metal", "575 to 650 °C": "no growth of NiAl, with solid C favoured"}}, "one_simulated_cycle": {"about": "Cycle 100 of rev-vdW-DF2's simulation at 50 °C, on each nm². Only the largest amounts are given.", "doses": [{"dose": "Ni(tmeda)Cl2", "gases_given_off_less_taken_up": {"Ni(tmeda)Cl2(g)": -0.21, "Al(CH3)3(g)": 0.2, "C2H2(g)": 0.17, "tmeda(g)": 0.076, "H2(g)": 0.011, "Al(CH3)2Cl(g)": 0.0059}, "left_after_its_purge": {"C2H2*": 1.9, "Al(CH3)*": 1.1, "CH3N(C)CH2CH2N(CH3)CH3*": 0.98, "Al(CH3)2*": 0.91, "Al(CH3)Cl*": 0.4, "Ni(tmeda)*": 0.33}, "change_in_solids": {"Ni(s)": 0.082}}, {"dose": "Al(CH3)3", "gases_given_off_less_taken_up": {"Al(CH3)2Cl(g)": 0.41, "Al(CH3)3(g)": -0.32, "H2(g)": 0.28, "[Al(CH3)3]2(g)": -0.15, "tmeda(g)": 0.12, "CH4(g)": 0.086}, "left_after_its_purge": {"C2H2*": 2.0, "Al(CH3)2*": 1.3, "Al(CH3)*": 1.3, "CH3N(C)CH2CH2N(CH3)CH3*": 0.99, "Ni(tmeda)*": 0.2, "Ni*": 0.077}, "change_in_solids": {"Ni(s)": 0.12}}], "atoms_still_piling_up_in_each_cycle": {"H": 0.077, "C": 0.021, "N": 0.017}}, "simulated_window_up_to_400_°C": {"rev-vdW-DF2": "none", "r²SCAN+rVV10": "none", "optB88-vdW": "none", "RPBE": "none", "agreement": "No functional has one.", "rev-vdW-DF2, if every adsorbate crowds every other": "none", "rev-vdW-DF2, if the steps whose tops weren't found have no barrier": "none", "rev-vdW-DF2, if a metal atom can join or leave the film with one halogen, as at a kink": "none", "self-limited growth, without the window's other conditions": {"rev-vdW-DF2": "50 °C", "r²SCAN+rVV10": "none", "optB88-vdW": "50 to 75 °C", "RPBE": "none"}}}